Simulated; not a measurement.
{"series": "Mn on In's site in In2O3, at each charge, as a scatterer of heat", "what_changes": "the charge", "about": "These values are gathered from the members' own records, and the series may have further members that aren't given here. A pair of members is compared in the methods that have both. The methods disagree on it if two put it in opposite orders, each by more than any stated margin, and it's otherwise too close to tell if one is within that margin. Signs are counted likewise. A percentage is null where the mean size is within the margin. Agreement between methods doesn't show that they're right.", "quantities": [{"quantity": "the thermal resistivity that 1e20 defects per cm³ add at 300 K, in m K/kW", "methods_and_checks": ["Each value is from VASP's force constants in that method, our T-matrix for one defect, and phono3py's Boltzmann equation, with our own sum over the three lowest branches. HSE06 and PBEsol take part of their force constants from r²SCAN, so the three aren't independent. Scattering by free carriers is left out, and for dopants that give them the measured added resistivity is typically four times r²SCAN's. For other impurities r²SCAN's is typically off by a factor of 1.6, either way. Both missed our pass mark of 1.5. Defects nearly always lower the conductivity, so the tally of signs says little here."], "members": [{"member": "a charge of +2", "note": "It's at 24d (0.2838, 0, 0.25).", "r²SCAN": 11.3, "HSE06": 20.0, "PBEsol": 12.6}, {"member": "a charge of +1", "note": "It's at 24d (0.2838, 0, 0.25).", "r²SCAN": 6.34, "HSE06": 6.32, "PBEsol": 6.84}], "agreement": {"all methods": {"on_each_member's_sign": {"agree": 2, "disagree": 0}, "on_each_pair's_order": {"agree": 1, "disagree": 0}}, "HSE06 against r²SCAN": {"on_each_member's_sign": {"agree": 2, "disagree": 0}, "on_each_pair's_order": {"agree": 1, "disagree": 0}, "mean_difference": 4.34, "mean_absolute_difference_as_percent_of_the_mean_size": 49.4, "mean_absolute_difference_in_changes_between_members_as_percent_of_their_mean_size": 175.8}, "PBEsol against r²SCAN": {"on_each_member's_sign": {"agree": 2, "disagree": 0}, "on_each_pair's_order": {"agree": 1, "disagree": 0}, "mean_difference": 0.9, "mean_absolute_difference_as_percent_of_the_mean_size": 10.2, "mean_absolute_difference_in_changes_between_members_as_percent_of_their_mean_size": 16.1}}}, {"quantity": "the fall in the conductivity, as a mean over directions, at 300 K with 1e20 defects per cm³, in per cent", "methods_and_checks": ["Each value is from VASP's force constants in that method, our T-matrix for one defect, and phono3py's Boltzmann equation, with our own sum over the three lowest branches. HSE06 and PBEsol take part of their force constants from r²SCAN, so the three aren't independent. Scattering by free carriers is left out, and for dopants that give them the measured added resistivity is typically four times r²SCAN's. For other impurities r²SCAN's is typically off by a factor of 1.6, either way. Both missed our pass mark of 1.5. Defects nearly always lower the conductivity, so the tally of signs says little here."], "members": [{"member": "a charge of +2", "note": "It's at 24d (0.2838, 0, 0.25).", "r²SCAN": 12.7, "HSE06": 19.7, "PBEsol": 13.4}, {"member": "a charge of +1", "note": "It's at 24d (0.2838, 0, 0.25).", "r²SCAN": 7.5, "HSE06": 7.2, "PBEsol": 7.7}], "agreement": {"margin": 1.0, "all methods": {"on_each_member's_sign": {"agree": 2, "disagree": 0}, "on_each_pair's_order": {"agree": 1, "disagree": 0}}, "HSE06 against r²SCAN": {"on_each_member's_sign": {"agree": 2, "disagree": 0}, "on_each_pair's_order": {"agree": 1, "disagree": 0}, "mean_difference": 3.35, "mean_absolute_difference_as_percent_of_the_mean_size": 36.1, "mean_absolute_difference_in_changes_between_members_as_percent_of_their_mean_size": 140.4}, "PBEsol against r²SCAN": {"on_each_member's_sign": {"agree": 2, "disagree": 0}, "on_each_pair's_order": {"agree": 1, "disagree": 0}, "mean_difference": 0.45, "mean_absolute_difference_as_percent_of_the_mean_size": 4.5, "mean_absolute_difference_in_changes_between_members_as_percent_of_their_mean_size": 9.6}}}, {"quantity": "the guest's mean stiffness against being moved alone, as a change in per cent from that of the atom that it replaces", "methods_and_checks": ["Each value is from VASP's force constants in that method, our T-matrix for one defect, and phono3py's Boltzmann equation, with our own sum over the three lowest branches. HSE06 and PBEsol take part of their force constants from r²SCAN, so the three aren't independent. Scattering by free carriers is left out, and for dopants that give them the measured added resistivity is typically four times r²SCAN's. For other impurities r²SCAN's is typically off by a factor of 1.6, either way. Both missed our pass mark of 1.5."], "members": [{"member": "a charge of +2", "note": "It's at 24d (0.2838, 0, 0.25).", "r²SCAN": 37.0, "HSE06": 21.0, "PBEsol": 48.0}, {"member": "a charge of +1", "note": "It's at 24d (0.2838, 0, 0.25).", "r²SCAN": 27.0, "HSE06": 30.0, "PBEsol": 25.0}], "agreement": {"margin": 2.0, "all methods": {"on_each_member's_sign": {"agree": 2, "disagree": 0}, "on_each_pair's_order": {"agree": 0, "disagree": 1}}, "HSE06 against r²SCAN": {"on_each_member's_sign": {"agree": 2, "disagree": 0}, "on_each_pair's_order": {"agree": 0, "disagree": 1}, "mean_difference": -6.5, "mean_absolute_difference_as_percent_of_the_mean_size": 29.7, "mean_absolute_difference_in_changes_between_members_as_percent_of_their_mean_size": 190.0}, "PBEsol against r²SCAN": {"on_each_member's_sign": {"agree": 2, "disagree": 0}, "on_each_pair's_order": {"agree": 1, "disagree": 0}, "mean_difference": 4.5, "mean_absolute_difference_as_percent_of_the_mean_size": 20.3, "mean_absolute_difference_in_changes_between_members_as_percent_of_their_mean_size": 130.0}}}]}